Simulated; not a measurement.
{"formula": "Sc5Rh6In", "space_group": "Cmmm", "property": "orbital make-up of the electronic states", "method": {"name": "r²SCAN, with Löwdin's projections of the states", "program": "our DFT code", "known_error": "In our tests on 61 crystals, our DFT code and VASP agreed within 0.05 eV on a centre and 1 point on a share nine times in ten, but another choice of orbitals often changes a share by 10 to 60% of itself, and typically moves a centre by 0.1 eV, or by 0.3 for an early metal's d and 0.7 for a metal's p."}, "notes": ["Our DFT code projects the states on free atoms' orbitals, made orthogonal by Löwdin's method, and our own script averages over energy, so counts and shares are approximate.", "A shell's centre is the mean energy of the middle 80% of its filled states, over all its element's atoms, and its marks are the means around their 10% and 90% points. Its count includes its share of the bonds, so a formally empty shell has one too.", "Energies are from the Fermi level, and states are counted down to −12 eV, or −17 for Sc 3d, In 5s and In 5p. A shell may have gaps between its marks, so its centre is a mean and needn't be a level. Weight in a distant band can pull a mark far out, and the centre too.", "Densities of states are of both spins, and are converged to about 5%, except beside narrow peaks and in dips. Those at the Fermi level are averaged over about 0.1 eV, so beside a steep edge they take in its tail.", "The rest of the states lies in shells that aren't named, such as most elements' outer s, or in no orbital, as between the atoms. Most metals' empty p shells aren't projected on, so their neighbours' counts and shares take in part of that weight.", "The d shell of Sc is wide enough to take in part of the neighbours' states, so its weight in the filled states and at the Fermi level can be too high.", "These states are calculated without spin–orbit coupling, which would split In 5p."], "values": {"filled_shells": {"Sc 3d": {"electrons_per_atom": 1.8, "centre_eV": -2.73, "lower_mark_eV": -4.3, "upper_mark_eV": -0.7}, "Rh 4d": {"electrons_per_atom": 8.4, "centre_eV": -2.86, "lower_mark_eV": -4.1, "upper_mark_eV": -1.7}, "In 5s": {"electrons_per_atom": 1.1, "centre_eV": -6.77, "lower_mark_eV": -7.9, "upper_mark_eV": -2.1}, "In 5p": {"electrons_per_atom": 2.3, "centre_eV": -3.51, "lower_mark_eV": -5.2, "upper_mark_eV": -0.8}}, "states_at_the_fermi_level_per_eV_per_atom": 0.23, "mean_states_per_eV_per_atom_in_ranges_from_the_fermi_level": {"−1.5 to 0 eV": 0.39, "−0.3 to 0 eV": 0.25, "0 to 0.3 eV": 0.31, "0 to 1.5 eV": 0.67}, "shares_at_the_fermi_level_percent": {"Sc 3d": 34, "Rh 4d": 34, "In 5p": 9, "In 5s": 1, "the rest": 21}, "states_at_the_fermi_level_per_eV_per_atom_of_its_element": {"Sc 3d": 0.19, "Rh 4d": 0.15, "In 5s": 0.025, "In 5p": 0.25}}, "structure": {"cell": {"a": 4.517, "b": 13.562, "c": 6.446}, "sites": [["Sc", "2a", 0, 0, 0], ["Sc", "4i", 0, 0.3333, 0], ["Sc", "4j", 0, 0.337, 0.5], ["Rh", "4l", 0, 0.5, 0.2433], ["Rh", "8n", 0, 0.1686, 0.2491], ["In", "2d", 0, 0, 0.5]], "relaxed_in": "r²SCAN", "starting_structure": "a calculated one from the Alexandria database"}, "ground_state": {"method": "r²SCAN", "program": "our DFT code", "energy_above_hull_meV_per_atom": 8, "magnetic_order": "none"}, "notes_on_the_results": {"notes": ["Within 1.5 eV of the Fermi level the density of states, per eV and atom and averaged over about 0.1 eV, is highest (1.07) at the upper end of that range. Within 1.5 eV of the Fermi level it is lowest (0.21) at +0.05 eV."]}, "run_times": {"this_property": ["Our DFT code, r²SCAN single point with density of states (12 atoms, 384 k-points, 2,250-point k-mesh for the density of states): 48 s on 16 vCPUs (AMD EPYC)."]}}